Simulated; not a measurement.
{"material": "amorphous Si₃₇B₃₄Y₂₉ oxide", "nominal_atomic_percent": {"B": 12.66, "O": 62.76, "Si": 13.78, "Y": 10.8}, "how_its_cells_were_made": "The learned potential PET-MAD-S 1.6 cooled 6 melts of about 102 atoms (starting temperature 3900 to 4500 K) at 110 to 120 K/ps, with its pressure corrected to DFT's, to 45% of their starting temperature, and then to 300 K in a few ps. VASP, in r²SCAN+rVV10 without spin, then relaxed each glass's atoms and volume at 0 K. Springs kept the hot anions from pairing. So fast a quench leaves more disorder than a real glass has, and the composition may really crystallise or unmix.", "cell": "Number 5 of 6. One cell's values scatter about the glass's.", "atoms_in_the_cell": {"B": 13, "O": 64, "Si": 14, "Y": 11}, "structure": {"method": "A learned potential's quench, last relaxed in r²SCAN+rVV10 by our DFT code.", "cubic_cell_side_angstrom": 10.968, "positions_angstrom": {"B": [[2.5, 3.04, 6.86], [4.32, 7.5, 5.34], [2.77, 1.14, 9.19], [2.35, 9.97, 1.06], [3.36, 2.26, 0.46], [6.69, 9.69, 10.7], [8.78, 6.11, 2.43], [1.13, 1.05, 7.2], [10.24, 5.12, 6.84], [2.01, 5.26, 2.42], [9.69, 4.39, 8.86], [5.49, 5.43, 9.77], [0.3, 4.09, 1.01]], "O": [[0.64, 4.96, 2.05], [9.73, 0.48, 8.97], [4.3, 5.03, 9.26], [4.22, 8.07, 6.65], [6.25, 6.4, 9.16], [2.22, 6.5, 7.49], [1.66, 8.84, 6.26], [7.83, 10.73, 4.65], [5.23, 10.72, 5.52], [3.01, 0.32, 4.18], [0.23, 0.77, 1.32], [10.79, 5.85, 5.81], [5.79, 10.57, 0.29], [4.86, 2.1, 4.17], [4.6, 2.55, 10.88], [9.21, 9.5, 7.22], [9.3, 4.18, 6.57], [2.48, 3.4, 8.17], [10.66, 5.2, 8.17], [3.47, 10.71, 1.29], [3.58, 8.08, 4.35], [2.51, 1.69, 10.43], [7.7, 9.27, 0.59], [1.82, 9.19, 2.04], [6.05, 4.75, 10.83], [6.88, 8.95, 6.33], [6.53, 9.29, 9.42], [9.2, 1.66, 5.67], [5.42, 10.75, 2.96], [2.9, 2.57, 1.65], [0.84, 4.11, 10.76], [10.28, 3.13, 1.3], [9.07, 7.8, 5.26], [9.37, 5.8, 3.65], [8.23, 7.02, 7.58], [3.48, 3.45, 6.03], [0.43, 2.51, 3.56], [0.31, 9.22, 8.74], [2.9, 8.85, 8.61], [5.05, 6.38, 5.07], [9.15, 7.27, 1.81], [2.61, 4.78, 3.51], [8.47, 4.93, 9.14], [1.48, 7.32, 10.27], [10.37, 8.87, 0.36], [6.88, 2.89, 1.39], [1.89, 9.96, 10.72], [9.16, 1.5, 3.1], [7.95, 5.25, 1.85], [6.72, 2.53, 9.55], [0.22, 0.16, 6.83], [1.6, 2.06, 6.38], [3.95, 0.85, 8.6], [6.35, 3.35, 6.89], [2.56, 6.23, 1.64], [1.55, 0.94, 8.54], [10.53, 10.57, 4.25], [8.62, 7.23, 10.2], [6.89, 0.41, 7.26], [7.46, 3.68, 3.94], [5.51, 4.8, 2.79], [4.95, 8.44, 1.65], [9.87, 3.08, 9.05], [0.38, 7.57, 3.77]], "Si": [[9.27, 0.52, 4.48], [6.92, 4.12, 2.47], [2.62, 7.99, 7.17], [10.23, 6.86, 4.65], [4.62, 0.49, 4.17], [8.36, 8.3, 6.62], [4.94, 10.04, 1.58], [10.34, 10.31, 8.01], [10.59, 1.81, 2.33], [8.93, 8.26, 0.43], [6.14, 3.11, 10.94], [7.86, 6.45, 9.05], [6.83, 10.56, 5.87], [1.57, 8.8, 9.64]], "Y": [[0.1, 1.69, 10.31], [5.07, 9.85, 8.05], [1.52, 9.57, 4.28], [4.81, 2.98, 8.3], [8.16, 2.23, 7.72], [2.62, 2.58, 3.81], [9.53, 3.51, 4.5], [5.47, 4.11, 5.07], [4.38, 6.73, 2.79], [0.63, 7.49, 1.47], [2.04, 5.36, 9.24]]}}, "density": {"method": "The volume that VASP's r²SCAN+rVV10 gave after the learned potential's quench.", "known_error": "It was 4% from the measured density (root mean square) in 45 oxide glasses and dense films.", "g_per_cm3": 3.19}, "thermal_conductivity": {"method": "Calculated by the harmonic theory of Allen and Feldman, in r²SCAN+rVV10 without spin, by our plane-wave PAW DFT code. That relaxed the cell's atoms again at its volume, to 0.003 eV/Å, and found its force constants by perturbation theory, at 500 eV and Γ. They were interpolated to 4×4×4 wavevectors, with the long-ranged forces of the Born charges. A mode's diffusivity sums its couplings to the others by the heat flux, and we gave that sum's delta function a Gaussian's standard deviation of 1.4 meV, which is four spacings of the lower half of the modes. The modes have Bose–Einstein statistics, and the structure is frozen at every temperature. Anharmonicity, the long free paths of sound waves, any electrons' heat and a film's interfaces are left out.", "known_error": "It usually reads low, and it failed its check on films. For about 55 bulk oxide glasses at room temperature, it gave a median 0.8 of the measured value, and 0.65 to 1.1 for eight in ten. About a quarter of those were measured as diffusivities, which we multiplied by our own heat capacities. For 19 oxide and nitride films the median was 0.8 too, but that range was 0.5 to 1.6, and it predicted the changes between one laboratory's films no better than assuming none. In–Zn and In–Ga–Zn oxides read 0.45 to 0.75, and no oxide of Hf or Zr could be checked. Other temperatures are nearly unchecked, and the cold values can be much lower still, as Si₃N₄'s was at 100 K.", "at_300_k_w_per_m_k": 0.624, "along_x_y_and_z_at_300_k_w_per_m_k": [0.617, 0.55, 0.705], "by_temperature_w_per_m_k": {"100 K": 0.353, "150 K": 0.462, "200 K": 0.535, "250 K": 0.586, "300 K": 0.624, "400 K": 0.676, "500 K": 0.71, "600 K": 0.734}}, "dielectric_response": {"method": "Perturbation theory in r²SCAN+rVV10 by our DFT code, on a shifted 2×2×2 mesh, with the ions' part from the harmonic modes at Γ. One soft mode can dominate that part in a cell.", "known_error": "These weren't themselves checked against measurements. In 356 oxide cells both constants were a median 2% above those of a method in VASP, whose static constant erred by about 25% against measured oxides. That one was 1.6 to 1.8 times too high for five of nine films with much La or Zr, and only 0.4 to 0.6 of the four highest measured constants, those of Nb₂O₅, SrTa₂O₆, LaLuO₃ and a bismuth borate.", "electronic_dielectric_constant": 2.72, "static_dielectric_constant": 7.38, "mean_born_charges_e": {"B": 2.2, "O": -1.79, "Si": 3.28, "Y": 3.63}}, "run_times": ["r²SCAN+rVV10 relaxation, perturbation theory with a field and Allen–Feldman sums in our DFT code (102 atoms): 451 s on 16 vCPUs (AMD EPYC)."]}